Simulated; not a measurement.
{"material": "AlN with Mg on 25% of the cation sites and Ta on 12.5% of the cation sites, as a (0001) film at -1% biaxial strain", "wanted": "its permittivity, stiffness and piezoelectric constants", "series": ["AlN with 2n Mg on cation sites and n Ta on cation sites, in a cell of 48 formula units, as a film at -1% strain: the number n changes", "AlN with 12 Mg on cation sites and 6 Ta on cation sites, in a cell of 48 formula units, as a film: the strain changes"], "method": "Plane-wave PAW DFT in our DFT code, at 0 K, in a neutral periodic cell of 48 formula units, Al30Mg12Ta6N48, with a smooth cutoff centred at 570 eV (510 in HSE06). Structures were searched with the learned potential PET-MAD, and relaxed on the forces of r²SCAN+rVV10. The cations are in one fixed quasi-random arrangement. The film is a bulk cell with no surfaces, whose plane is held at this strain from the same composition's stress-free wurtzite phase (positive is tensile). Its height is free. Values in r²SCAN, PBEsol and LDA are each relaxed again in that functional, on its own lattice. Gaps are between the last filled and the first empty level on four k-points that include Γ, after a search for lower electronic states, and HSE06's are on the r²SCAN+rVV10 structures. Optical permittivities and Born charges are by perturbation theory, on k-points that our DFT code refines. The ions' harmonic response, the stiffness and the Berry phases are by finite differences on the k-point (¼, ¼, ¼).", "definitions": "Permittivities are relative and at fixed strain, stiffnesses are at fixed field, and piezoelectric constants are the proper ones. All are those of one domain, with no part from moving walls, hopping defects or a change of phase. Axis 3 is c, from a cation to the anion that it bonds along c, and the tensors are averaged about it. d33f = e33/C33 and e31f = e31 − e33·C13/C33 are a clamped film's, kt² = e33²/(e33² + ε₀·ε33·C33), and the sound speed is the longitudinal one at open circuit. Stiffnesses are the slopes of the stress in the strained state, and C13 is that of σ3. The effective polar frequency is that at which one vibration with all the Born charges' strength would give the ions' part of the permittivity. The shifts are means along axis 3, for a field or a strain along it, and linearity is tested only there. Coordinations are Hoppe's effective ones.", "known_errors": ["Mean errors of r²SCAN+rVV10 against measurements at room temperature, with marks that were set beforehand: undoped wurtzites' stiffness, 5% on 15 values (mark 10%); undoped wurtzites' piezoelectric constants, 17% on 6 values (mark 20%); undoped wurtzites' static permittivity, 8% on 5 values (mark 15%); AlScN's stiffness, 5% on 14 values (mark 10%) and 8% on 6 changes with doping (mark 50%); AlScN's piezoelectric constants e, 10% on 11 values (mark 20%) and 22% on 2 changes with doping (mark 50%); AlScN's piezoelectric constants d, 13% on 7 values (mark 30%); d33 in wurtzite alloys other than AlScN, 57% on 4 values (mark 30%), which misses; their gain in d33, 37% on 6 changes with doping (mark 50%); AlN alloys' coupling, 36% on 7 values (mark 30%) and 65% on 2 changes with doping (mark 50%), which misses; AlN alloys' sound speed, 6% on 5 values (mark 7%) and 20% on 3 changes with doping (mark 50%); AlN alloys' static permittivity, 19% on 8 values (mark 20%); wurtzites' optical permittivity, 12% on 11 values (mark 10%) and 37% on 5 changes with doping (mark 50%), which misses.", "For AlN and its alloys alone, the sizes were off by these amounts: static permittivity −35 to +15% (9 values); constants e −13 to +24% (14 values); constants d −22 to +28% (9 values); coupling −4 to +94% (7 values); stiffness −16 to +14% (19 values); optical permittivity −6 to −3% (3 values).", "Most alloys' measured values are films' or resonators', and laboratories differ by up to about half, so that error may not all be the method's. Strained films, GaN's piezoelectric constants and hosts other than AlN, GaN and ZnO weren't checked against measurements.", "Against denser k-meshes, in three alloys, the semilocal permittivities, stiffnesses and e33 moved by 0.2% at most, and the shears' e by under 2%.", "In 8 polar cells VASP, along our DFT code's patterns of shifts, differed on average by 12.6% in the ions' part of ε33, 1.2% in e33 and 0.3% in C33.", "In 12 nitride alloys, the standard deviation between two or three quasi-random arrangements was 0 to 8% in e33, 1 to 12% in d33f and 0 to 5% in ε33."], "phases": {"wurtzite": {"static_permittivity_33": {"r²SCAN+rVV10": 10.83, "r²SCAN": 10.82, "PBEsol": 11.68, "LDA": 11.52}, "static_permittivity_11": {"r²SCAN+rVV10": 8.74, "r²SCAN": 8.76, "PBEsol": 9.37, "LDA": 9.18}, "optical_permittivity_33": {"r²SCAN+rVV10": 5.09, "r²SCAN": 5.06, "PBEsol": 5.61, "LDA": 5.55}, "optical_permittivity_11": {"r²SCAN+rVV10": 4.74, "r²SCAN": 4.72, "PBEsol": 5.19, "LDA": 5.12}, "e33_C_per_m2": {"r²SCAN+rVV10": 1.76, "r²SCAN": 1.67, "PBEsol": 1.84, "LDA": 1.98}, "e31_C_per_m2": {"r²SCAN+rVV10": -0.61, "r²SCAN": -0.59, "PBEsol": -0.63, "LDA": -0.66}, "e15_C_per_m2": {"r²SCAN+rVV10": -0.35, "r²SCAN": -0.33, "PBEsol": -0.37, "LDA": -0.39}, "d33f_pm_per_V": {"r²SCAN+rVV10": 6.75, "r²SCAN": 6.39, "PBEsol": 7.75, "LDA": 8.08}, "e31f_C_per_m2": {"r²SCAN+rVV10": -1.37, "r²SCAN": -1.29, "PBEsol": -1.49, "LDA": -1.61}, "thickness_coupling_kt2_percent": {"r²SCAN+rVV10": 11.0, "r²SCAN": 10.0, "PBEsol": 12.1, "LDA": 13.6}, "C33_GPa": {"r²SCAN+rVV10": 260, "r²SCAN": 261, "PBEsol": 237, "LDA": 245}, "C11_GPa": {"r²SCAN+rVV10": 320, "r²SCAN": 319, "PBEsol": 296, "LDA": 310}, "C12_GPa": {"r²SCAN+rVV10": 140, "r²SCAN": 137, "PBEsol": 134, "LDA": 143}, "C13_GPa": {"r²SCAN+rVV10": 113, "r²SCAN": 110, "PBEsol": 111, "LDA": 118}, "C44_GPa": {"r²SCAN+rVV10": 90, "r²SCAN": 90, "PBEsol": 81, "LDA": 84}, "sound_speed_along_c_km_per_s": {"r²SCAN+rVV10": 8.14, "r²SCAN": 8.13, "PBEsol": 7.84, "LDA": 7.94}, "gap_eV": {"r²SCAN+rVV10": 1.87, "r²SCAN": 1.87, "PBEsol": 1.57, "LDA": 1.55, "HSE06": 2.71}, "lattice_constants_A": {"r²SCAN+rVV10": [3.185, 5.097], "r²SCAN": [3.189, 5.109], "PBEsol": [3.194, 5.103], "LDA": [3.169, 5.054]}, "what_explains_them_in_r²SCAN+rVV10": {"c_over_a": 1.6, "mean_u": 0.3825, "least_and_most_buckling_of_a_column_A": [0.43, 0.73], "volume_per_cation_site_A3": 22.39, "density_g_per_cm3": 4.417, "by_element": {"Al": {"coordination": 3.9, "bond_A": 1.889, "bader_charge_e": 2.49, "born_charge_11_33_e": [2.63, 2.71], "shift_against_N_pm_per_MV_per_cm": 0.24, "shift_against_N_pm_per_percent_of_strain": 0.87}, "Ta": {"coordination": 3.9, "bond_A": 1.942, "bader_charge_e": 2.5, "born_charge_11_33_e": [3.78, 4.42], "shift_against_N_pm_per_MV_per_cm": 0.27, "shift_against_N_pm_per_percent_of_strain": 1.84}, "Mg": {"coordination": 3.9, "bond_A": 2.033, "bader_charge_e": 1.69, "born_charge_11_33_e": [1.82, 2.02], "shift_against_N_pm_per_MV_per_cm": 0.27, "shift_against_N_pm_per_percent_of_strain": 1.29}, "N": {"coordination": 3.8, "bond_A": 1.925, "bader_charge_e": -2.3, "born_charge_11_33_e": [-2.57, -2.75]}}, "mean_stress_in_the_plane_GPa": -3.5, "effective_polar_frequency_11_33_per_cm": [622, 553], "ions'_part_of_the_permittivity_33": {"linear": 5.74, "between fields of ±1 MV/cm": 5.73}, "with_the_ions_clamped": {"e33_C_per_m2": -0.51, "C33_GPa": 420}, "ions'_part_of_e33_C_per_m2": {"linear": 2.27, "between strains of ±0.5%": 2.27}}}}, "changes": {"from": "AlN with Mg on 25% of the cation sites and Ta on 12.5% of the cation sites, as a (0001) film at 0% biaxial strain", "the wurtzite phase's static permittivity along c": {"r²SCAN+rVV10": -0.37, "r²SCAN": -0.36, "PBEsol": -0.44, "LDA": -0.45, "methods_agree_on_the_sign": "yes"}, "the wurtzite phase's e33, in C/m²": {"r²SCAN+rVV10": -0.29, "r²SCAN": -0.29, "PBEsol": -0.31, "LDA": -0.33, "methods_agree_on_the_sign": "yes"}, "the wurtzite phase's d33 with its plane clamped, in pm/V": {"r²SCAN+rVV10": -2.07, "r²SCAN": -1.95, "PBEsol": -2.53, "LDA": -2.64, "methods_agree_on_the_sign": "yes"}, "the wurtzite phase's thickness coupling kt², in %": {"r²SCAN+rVV10": -4.4, "r²SCAN": -4.2, "PBEsol": -5.0, "LDA": -5.4, "methods_agree_on_the_sign": "yes"}, "the wurtzite phase's C33, in GPa": {"r²SCAN+rVV10": 27, "r²SCAN": 27, "PBEsol": 27, "LDA": 29, "methods_agree_on_the_sign": "yes"}}, "r²SCAN+rVV10_structure_of_the_wurtzite_phase": {"cell_A": [[9.556, 0.0, 0.0], [0.0, 11.034, 0.0], [0.0, 0.0, 10.194]], "fractional_positions": {"Al": "0.9969 0.0021 0.9878; 0.1666 0.2506 0.9922; 0.9914 0.0021 0.5052; 0.1650 0.2562 0.5001; 0.9921 0.1676 0.7540; 0.1568 0.4201 0.7568; 0.9963 0.6634 0.2500; 0.1681 0.9241 0.2483; 0.9954 0.4894 0.5036; 0.9860 0.6613 0.7504; 0.1592 0.9260 0.7594; 0.3384 0.1668 0.2593; 0.5059 0.4083 0.2542; 0.5056 0.2507 0.4918; 0.3364 0.4893 0.9984; 0.5104 0.7518 0.9898; 0.5047 0.9284 0.2597; 0.5061 0.9166 0.7565; 0.8261 0.2503 0.9878; 0.6636 0.1619 0.2542; 0.6669 0.0003 0.5010; 0.8283 0.2520 0.5050; 0.6721 0.1625 0.7517; 0.8309 0.4165 0.7513; 0.6651 0.4961 0.9923; 0.8287 0.9200 0.2552; 0.6742 0.4928 0.5051; 0.8299 0.7541 0.5038; 0.6735 0.6624 0.7581; 0.8323 0.9188 0.7531", "Ta": "0.9990 0.1658 0.2437; 0.1626 0.7523 0.4899; 0.3328 0.1658 0.7421; 0.3325 0.6660 0.2364; 0.3276 0.6692 0.7657; 0.6743 0.6651 0.2434", "Mg": "0.1616 0.4168 0.2521; 0.9981 0.5005 0.9986; 0.1539 0.7582 0.9997; 0.3369 0.9988 0.0024; 0.5061 0.2512 0.0022; 0.3389 0.0028 0.4916; 0.5081 0.4165 0.7550; 0.3351 0.4883 0.5002; 0.5106 0.7506 0.5042; 0.6697 0.0006 0.9979; 0.8369 0.4161 0.2504; 0.8427 0.7528 0.9881", "N": "0.9982 0.9959 0.1893; 0.1715 0.2370 0.1821; 0.9981 0.1654 0.4385; 0.1541 0.4127 0.4505; 0.9993 0.0048 0.6879; 0.1572 0.2522 0.6900; 0.9996 0.1712 0.9418; 0.1770 0.4096 0.9391; 0.9996 0.5127 0.1960; 0.1602 0.7562 0.2099; 0.9934 0.6658 0.4454; 0.1490 0.9180 0.4363; 0.9969 0.4991 0.6902; 0.1617 0.7587 0.6830; 0.0071 0.6642 0.9216; 0.1581 0.9277 0.9374; 0.3343 0.0011 0.2112; 0.5012 0.2457 0.2072; 0.3298 0.1821 0.4454; 0.5164 0.4138 0.4391; 0.3326 0.9927 0.6983; 0.5057 0.2396 0.6811; 0.3264 0.1721 0.9263; 0.5001 0.4249 0.9510; 0.3452 0.4989 0.1915; 0.5030 0.7584 0.1886; 0.3315 0.6685 0.4276; 0.5137 0.9179 0.4391; 0.3196 0.5095 0.7031; 0.4997 0.7435 0.7055; 0.3402 0.6625 0.9579; 0.5011 0.9056 0.9348; 0.6691 0.9999 0.2030; 0.8294 0.2382 0.1824; 0.6721 0.1651 0.4424; 0.8335 0.4114 0.4516; 0.6671 0.9975 0.6882; 0.8342 0.2487 0.6895; 0.6735 0.1697 0.9293; 0.8221 0.4109 0.9355; 0.6585 0.5016 0.1860; 0.8403 0.7564 0.2009; 0.6815 0.6577 0.4326; 0.8352 0.9169 0.4432; 0.6785 0.5078 0.6871; 0.8288 0.7530 0.6876; 0.6636 0.6606 0.9439; 0.8439 0.9241 0.9308"}}, "run_times": ["one phase's search with PET-MAD, and its r²SCAN+rVV10 relaxations in our DFT code, 2 runs (96 atoms): 169 to 267 s each on 8 vCPUs (AMD EPYC).", "one phase's r²SCAN+rVV10 relaxations in our DFT code as a clamped film, with starts and steps from PET-MAD (96 atoms): 158 s on 8 vCPUs (AMD EPYC).", "r²SCAN+rVV10 relaxations and responses to fields and strains, for 1 phase, in our DFT code (96 atoms): 1,210 s on 16 vCPUs (Intel Xeon).", "the phases relaxed again in r²SCAN, in our DFT code, with steps from PET-MAD (96 atoms): 152 s on 8 vCPUs (Intel Xeon).", "r²SCAN relaxations and responses to fields and strains, for 1 phase, in our DFT code (96 atoms): 484 s on 16 vCPUs (AMD EPYC).", "the phases relaxed again in PBEsol, in our DFT code, with steps from PET-MAD (96 atoms): 92 s on 8 vCPUs (AMD EPYC).", "PBEsol relaxations and responses to fields and strains, for 1 phase, in our DFT code (96 atoms): 390 s on 16 vCPUs (AMD EPYC).", "the phases relaxed again in LDA, in our DFT code, with steps from PET-MAD (96 atoms): 77 s on 8 vCPUs (AMD EPYC).", "LDA relaxations and responses to fields and strains, for 1 phase, in our DFT code (96 atoms): 556 s on 16 vCPUs (Intel Xeon).", "HSE06 single points in our DFT code, with a search for lower electronic states (96 atoms): 12 s on one H100."]}